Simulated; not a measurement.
{"material": "amorphous Ga₂O₃ on monolayer MoS₂", "family": "amorphous insulators on monolayer channels", "design": {"channel": "MoS2", "host": "Ga", "guest": null, "share": 0.1, "nitrogen": 0}, "what": "one periodic stack of amorphous Ga₂O₃ and monolayer MoS₂, with two interfaces", "formula": "Ga54Mo12H8O85S24", "method": "A stack is periodic, with one perfect trigonal prismatic sheet of 12 formula units between the two faces of a film of the insulator. The film was melted and quenched alone by the learned potential PET-MAD, with every mass set to 25 u, and four hydrogens on each face, which extra anions balance (two H₂O in an oxide). Restraints kept it within 21 Å, the anions apart, and each hydrogen on an anion near its face. That potential, with D3's dispersion, laid the sheet on the film and set the stack's height. Then r²SCAN+rVV10 relaxed its atoms for up to about eight steps at Γ, and r²SCAN at one other k-point lined up the sheet and the film's middle by the potentials at their atoms. The insulator's edges are medians over 6 cells of the glass alone, which PET-MAD quenched and r²SCAN relaxed. They are from PBE0 with 1/ε∞ of exact exchange, in one snapshot of PET-MAD's zero-point and 300 K vibrations. The sheet is cut from the 2H crystal, as r²SCAN+rVV10 relaxes that. Its edges are the free sheet's in HSE06, each moved as spin–orbit coupling moves r²SCAN's. The code is our DFT code, but for the crystal, the spin–orbit shifts and the glass's ε∞, which are VASP's.", "check_against_measurements": {"summary": "This method failed its check, against 20 barriers for holes by photoemission on MoS₂ and WS₂ of one or more layers. A change of insulator was 1.31 eV off (root mean square), where 0.5 was allowed and predicting no change gives 1.28. The values were 1.0 eV off, and the worst, one each of TiO₂ and ZnO, 2.5 eV. Three changes of channel on silica were 0.95 eV off, against 0.57. Six conduction edges by internal photoemission were from 0.4 eV too low to 1.4 eV too high. These figures are from before hydrogen was tethered to the anions in the melt. The channel's gap, which the barrier for electrons subtracts, is unchecked, as are the density, the permittivity and the bonds.", "properties": {}}, "caveats": ["The barriers rest on the dipoles of the film's faces, which the potential and the assumed amount of hydrogen set, and the standard errors leave that out. The potential feels no long-range field, and nothing keeps a film unpolarised. So a stack's barriers are for the film's middle, between faces whose own can differ by 2 eV. An insulator that is grown on a sheet may meet it quite differently, and its screening of the sheet's gap isn't included.", "A stack has a gap if r²SCAN gives it over 0.3 eV at its one k-point. The others are averaged in, and the mean is unsound if they are the majority.", "By our own rule, a cell is partly crystallised if its cations' strongest Bragg peak is over half a perfect crystal's. Glassy ones have 0.15 to 0.4 of it, and some lie between.", "The hybrid's gaps of these glasses can miss those of real films by about 2 eV either way. Silica's is 9.9 eV against a measured 8.9 (Afanas'ev and Stesmans, 2000).", "The quick quench leaves defects in some films, such as molecules of water, or silicon with under four anions."], "this_stack": {"electron_barrier_ev": 0.375, "hole_barrier_ev": 2.223, "r2scan_gap_at_one_k_point_ev": 2.08}, "mean_of_all_stacks": {"electron_barrier_ev": 0.221, "hole_barrier_ev": 2.376, "percent_with_a_gap": 100.0}, "partly_crystallised": false, "strongest_bragg_peak_of_the_cations": 0.234, "closest_pair_across_without_hydrogen": {"atoms": "S–O", "angstrom": 2.82}, "hydrogens_on_no_anion": 0, "oxygens_with_two_or_more_hydrogens": 0, "quench_ps": 15.3, "structure_from_learned_potential": {"lattice_angstrom": [[11.0, 0.0, 0.0], [-5.5, 9.526, 0.0], [0.0, 0.0, 24.87]], "sites_fractional": [["Mo", 0.1587, 0.6828, 0.0646], ["S", 0.8274, 0.3513, 0.0018], ["S", 0.8251, 0.3499, 0.1264], ["Mo", 0.325, 0.0167, 0.0645], ["S", 0.9928, 0.684, 0.0023], ["S", 0.9921, 0.6822, 0.1275], ["Mo", 0.159, 0.1832, 0.0653], ["S", 0.8271, 0.8516, 0.0034], ["S", 0.8237, 0.8491, 0.1274], ["Mo", 0.3251, 0.5166, 0.0646], ["S", 0.9934, 0.1835, 0.0026], ["S", 0.9921, 0.1841, 0.1276], ["Mo", 0.4913, 0.8487, 0.0638], ["S", 0.1594, 0.5169, 0.0021], ["S", 0.159, 0.5172, 0.1272], ["Mo", 0.4914, 0.3491, 0.0645], ["S", 0.1584, 0.0171, 0.0026], ["S", 0.1598, 0.017, 0.1279], ["Mo", 0.6582, 0.6829, 0.0646], ["S", 0.3246, 0.3494, 0.0023], ["S", 0.3256, 0.3506, 0.1274], ["Mo", 0.8262, 0.017, 0.0649], ["S", 0.4919, 0.6821, 0.0016], ["S", 0.4919, 0.6841, 0.1269], ["Mo", 0.6585, 0.184, 0.0636], ["S", 0.3244, 0.8497, 0.0018], ["S", 0.326, 0.8504, 0.1268], ["Mo", 0.8263, 0.5166, 0.0643], ["S", 0.4905, 0.1828, 0.0016], ["S", 0.4918, 0.183, 0.1266], ["Mo", 0.9928, 0.8499, 0.0654], ["S", 0.659, 0.5162, 0.0022], ["S", 0.6593, 0.5163, 0.127], ["Mo", 0.993, 0.3506, 0.0646], ["S", 0.6598, 0.0156, 0.0017], ["S", 0.6576, 0.0174, 0.1254], ["Ga", 0.4581, 0.6504, 0.4652], ["Ga", 0.6269, 0.6783, 0.7342], ["O", 0.4724, 0.282, 0.6154], ["O", 0.8771, 0.4093, 0.4992], ["O", 0.6667, 0.7394, 0.4734], ["O", 0.5524, 0.1967, 0.3147], ["Ga", 0.3005, 0.0894, 0.7784], ["O", 0.1701, 0.6455, 0.3216], ["O", 0.8292, 0.2825, 0.6141], ["O", 0.3501, 0.279, 0.7963], ["Ga", 0.299, 0.7094, 0.5604], ["O", 0.1227, 0.5398, 0.5568], ["O", 0.6831, 0.6836, 0.5856], ["O", 0.7391, 0.1479, 0.3746], ["Ga", 0.8999, 0.177, 0.6619], ["O", 0.155, 0.4, 0.7846], ["Ga", 0.1196, 0.2262, 0.31], ["Ga", 0.6859, 0.3332, 0.4915], ["Ga", 0.784, 0.5195, 0.7589], ["O", 0.4355, 0.7948, 0.8288], ["O", 0.1045, 0.0675, 0.7834], ["Ga", 0.9798, 0.7515, 0.4464], ["Ga", 0.9936, 0.6306, 0.3314], ["Ga", 0.9998, 0.0306, 0.6069], ["Ga", 0.1804, 0.2538, 0.7674], ["O", 0.9195, 0.5129, 0.7136], ["O", 0.4791, 0.8188, 0.4325], ["Ga", 0.7063, 0.8266, 0.2654], ["O", 0.4512, 0.0644, 0.437], ["Ga", 0.8107, 0.4099, 0.6536], ["O", 0.2323, 0.296, 0.696], ["O", 0.6106, 0.7735, 0.677], ["O", 0.5379, 0.4598, 0.351], ["O", 0.212, 0.3451, 0.3689], ["O", 0.4596, 0.91, 0.326], ["O", 0.0533, 0.8377, 0.7217], ["Ga", 0.1162, 0.3602, 0.5577], ["O", 0.5776, 0.6511, 0.248], ["O", 0.3218, 0.0636, 0.7045], ["Ga", 0.3943, 0.3483, 0.5099], ["O", 0.7528, 0.3565, 0.8004], ["O", 0.1835, 0.7856, 0.6256], ["O", 0.4142, 0.6184, 0.3455], ["Ga", 0.6934, 0.621, 0.5187], ["Ga", 0.8499, 0.0461, 0.3636], ["Ga", 0.7091, 0.477, 0.3655], ["O", 0.7054, 0.8694, 0.3412], ["O", 0.6319, 0.0273, 0.7486], ["O", 0.6435, 0.9527, 0.2436], ["O", 0.1529, 0.6233, 0.7857], ["Ga", 0.1565, 0.9239, 0.6555], ["O", 0.0738, 0.8066, 0.2979], ["O", 0.8795, 0.0412, 0.4378], ["O", 0.2482, 0.5803, 0.4362], ["Ga", 0.579, 0.9281, 0.68], ["Ga", 0.7724, 0.9297, 0.4954], ["O", 0.8817, 0.8896, 0.2433], ["O", 0.188, 0.0817, 0.6147], ["Ga", 0.0578, 0.1115, 0.4733], ["O", 0.655, 0.1542, 0.8956], ["Ga", 0.576, 0.1575, 0.3828], ["O", 0.8523, 0.5483, 0.6032], ["O", 0.4206, 0.6421, 0.5371], ["O", 0.0678, 0.3021, 0.4872], ["O", 0.2754, 0.3395, 0.561], ["Ga", 0.3168, 0.4886, 0.6972], ["O", 0.1777, 0.5335, 0.6839], ["Ga", 0.6772, 0.1115, 0.5861], ["O", 0.9399, 0.2083, 0.3078], ["Ga", 0.047, 0.4582, 0.7423], ["Ga", 0.3091, 0.5925, 0.8101], ["Ga", 0.5173, 0.6694, 0.6104], ["Ga", 0.7224, 0.2176, 0.7493], ["Ga", 0.0292, 0.9467, 0.2866], ["O", 0.6543, 0.2953, 0.698], ["O", 0.4044, 0.7516, 0.6216], ["Ga", 0.4429, 0.9377, 0.7847], ["Ga", 0.2645, 0.8487, 0.3147], ["O", 0.1831, 0.1264, 0.2675], ["Ga", 0.8129, 0.6824, 0.6342], ["Ga", 0.964, 0.5737, 0.5412], ["Ga", 0.8706, 0.3119, 0.3392], ["O", 0.0805, 0.9441, 0.4503], ["O", 0.5227, 0.0371, 0.6341], ["O", 0.8765, 0.6722, 0.5086], ["Ga", 0.5104, 0.9912, 0.4925], ["O", 0.9052, 0.2663, 0.7262], ["O", 0.0153, 0.4339, 0.384], ["O", 0.9154, 0.6632, 0.8085], ["O", 0.5399, 0.361, 0.8812], ["Ga", 0.5228, 0.8065, 0.3602], ["O", 0.036, 0.2274, 0.6092], ["Ga", 0.482, 0.1659, 0.6627], ["Ga", 0.9614, 0.9403, 0.738], ["O", 0.4296, 0.4713, 0.4519], ["O", 0.0761, 0.6573, 0.4694], ["Ga", 0.2632, 0.0372, 0.4219], ["Ga", 0.0981, 0.7586, 0.7812], ["O", 0.7428, 0.0215, 0.6326], ["Ga", 0.2667, 0.726, 0.6726], ["O", 0.3299, 0.8482, 0.5108], ["Ga", 0.5412, 0.0472, 0.268], ["O", 0.9656, 0.8488, 0.6233], ["O", 0.6395, 0.5561, 0.7966], ["O", 0.2671, 0.1966, 0.4644], ["O", 0.5917, 0.4258, 0.5155], ["O", 0.0137, 0.0409, 0.347], ["O", 0.8315, 0.4536, 0.3157], ["Ga", 0.2647, 0.7591, 0.4427], ["O", 0.789, 0.8303, 0.773], ["Ga", 0.043, 0.4469, 0.4574], ["O", 0.9598, 0.0475, 0.6837], ["O", 0.3295, 0.1702, 0.366], ["Ga", 0.4643, 0.4442, 0.8325], ["O", 0.2552, 0.9124, 0.8065], ["O", 0.7648, 0.7375, 0.8984], ["O", 0.4483, 0.3452, 0.255], ["Ga", 0.6098, 0.252, 0.8503], ["Ga", 0.2181, 0.5218, 0.3593], ["Ga", 0.3701, 0.3461, 0.3948], ["O", 0.4305, 0.5868, 0.7543], ["O", 0.2478, 0.4228, 0.2746], ["O", 0.3798, 0.5291, 0.8634], ["O", 0.5992, 0.1685, 0.5284], ["Ga", 0.3682, 0.1668, 0.2902], ["O", 0.6608, 0.1851, 0.2207], ["O", 0.6615, 0.3376, 0.417], ["Ga", 0.4596, 0.5145, 0.2913], ["O", 0.4217, 0.4967, 0.6408], ["O", 0.226, 0.8587, 0.3912], ["O", 0.7316, 0.6033, 0.7], ["O", 0.3972, 0.8362, 0.7209], ["Ga", 0.7924, 0.722, 0.8294], ["O", 0.3447, 0.9952, 0.2616], ["O", 0.8784, 0.6474, 0.3854], ["O", 0.9428, 0.0096, 0.5336], ["Ga", 0.3092, 0.2785, 0.6287], ["O", 0.6481, 0.9713, 0.5272], ["O", 0.4878, 0.1255, 0.8011], ["H", 0.7177, 0.0294, 0.2236], ["H", 0.2308, 0.441, 0.2381], ["H", 0.6675, 0.2721, 0.232], ["H", 0.3946, 0.3296, 0.2223], ["H", 0.7398, 0.2115, 0.9155], ["H", 0.4466, 0.811, 0.867], ["H", 0.706, 0.7784, 0.9035], ["H", 0.589, 0.4162, 0.9126]]}, "structure_after_r2scan": {"lattice_angstrom": [[11.0, 0.0, 0.0], [-5.5, 9.526, 0.0], [0.0, 0.0, 24.87]], "sites_fractional": [["Mo", 0.0392, 0.6693, 0.0677], ["S", 0.7062, 0.3368, 0.0041], ["S", 0.7057, 0.3381, 0.1291], ["Mo", 0.2061, 0.0027, 0.0671], ["S", 0.8746, 0.6699, 0.0047], ["S", 0.8723, 0.6697, 0.1303], ["Mo", 0.0393, 0.1687, 0.067], ["S", 0.7057, 0.8371, 0.0047], ["S", 0.7052, 0.8346, 0.1294], ["Mo", 0.2061, 0.5027, 0.0673], ["S", 0.8719, 0.1691, 0.0046], ["S", 0.8728, 0.1692, 0.1298], ["Mo", 0.372, 0.8356, 0.0673], ["S", 0.0396, 0.503, 0.0047], ["S", 0.0391, 0.5022, 0.1303], ["Mo", 0.373, 0.3359, 0.0669], ["S", 0.0395, 0.0025, 0.0041], ["S", 0.0396, 0.0024, 0.1297], ["Mo", 0.5383, 0.6689, 0.0668], ["S", 0.206, 0.3359, 0.0044], ["S", 0.2063, 0.3354, 0.13], ["Mo", 0.7046, 0.0026, 0.0674], ["S", 0.3716, 0.6691, 0.0041], ["S", 0.373, 0.6693, 0.1302], ["Mo", 0.5394, 0.1694, 0.067], ["S", 0.2055, 0.8354, 0.0045], ["S", 0.2057, 0.8361, 0.1304], ["Mo", 0.7066, 0.504, 0.0667], ["S", 0.3728, 0.169, 0.0042], ["S", 0.3732, 0.1693, 0.1301], ["Mo", 0.8733, 0.8361, 0.0671], ["S", 0.539, 0.5025, 0.0038], ["S", 0.5395, 0.5031, 0.1295], ["Mo", 0.8724, 0.3362, 0.0673], ["S", 0.538, 0.0015, 0.0044], ["S", 0.5375, 0.0026, 0.13], ["Ga", 0.4878, 0.6542, 0.4643], ["Ga", 0.6558, 0.6822, 0.7342], ["O", 0.4972, 0.2823, 0.6118], ["O", 0.9071, 0.4146, 0.499], ["O", 0.6967, 0.7435, 0.4728], ["O", 0.5796, 0.199, 0.3151], ["Ga", 0.3321, 0.0941, 0.7761], ["O", 0.1991, 0.6487, 0.3217], ["O", 0.8589, 0.2864, 0.6137], ["O", 0.3818, 0.2839, 0.7929], ["Ga", 0.328, 0.7121, 0.5595], ["O", 0.1515, 0.5431, 0.5558], ["O", 0.7107, 0.6842, 0.5853], ["O", 0.7675, 0.1504, 0.374], ["Ga", 0.929, 0.1799, 0.6621], ["O", 0.1843, 0.4025, 0.7831], ["Ga", 0.1487, 0.2286, 0.3101], ["Ga", 0.7162, 0.3378, 0.4914], ["Ga", 0.8141, 0.5249, 0.7598], ["O", 0.4598, 0.7956, 0.8277], ["O", 0.1353, 0.07, 0.7822], ["Ga", 0.0093, 0.7556, 0.4461], ["Ga", 0.0234, 0.6353, 0.3306], ["Ga", 0.0261, 0.0327, 0.6064], ["Ga", 0.2092, 0.2559, 0.7661], ["O", 0.9482, 0.5169, 0.7136], ["O", 0.5093, 0.8219, 0.4313], ["Ga", 0.7341, 0.8326, 0.2629], ["O", 0.4807, 0.0692, 0.4371], ["Ga", 0.8407, 0.4133, 0.6537], ["O", 0.2587, 0.2986, 0.6947], ["O", 0.6388, 0.7763, 0.6764], ["O", 0.5679, 0.4643, 0.3516], ["O", 0.2403, 0.3465, 0.3694], ["O", 0.4888, 0.91, 0.3234], ["O", 0.0825, 0.8398, 0.7204], ["Ga", 0.1433, 0.3626, 0.5571], ["O", 0.6007, 0.6572, 0.2483], ["O", 0.3504, 0.0672, 0.7021], ["Ga", 0.4239, 0.3515, 0.5103], ["O", 0.7795, 0.3597, 0.7996], ["O", 0.2116, 0.7882, 0.624], ["O", 0.4424, 0.6201, 0.3465], ["Ga", 0.7232, 0.6254, 0.5182], ["Ga", 0.8791, 0.0491, 0.3626], ["Ga", 0.7392, 0.4815, 0.3657], ["O", 0.7343, 0.874, 0.3391], ["O", 0.6609, 0.0295, 0.7474], ["O", 0.6735, 0.9589, 0.2399], ["O", 0.182, 0.6264, 0.7846], ["Ga", 0.1841, 0.9264, 0.654], ["O", 0.1037, 0.8107, 0.297], ["O", 0.9091, 0.0452, 0.4368], ["O", 0.2766, 0.5834, 0.4359], ["Ga", 0.6069, 0.9305, 0.679], ["Ga", 0.802, 0.9338, 0.4944], ["O", 0.9087, 0.8897, 0.2415], ["O", 0.2146, 0.0843, 0.6135], ["Ga", 0.0873, 0.1156, 0.4727], ["O", 0.6812, 0.1445, 0.8921], ["Ga", 0.6059, 0.1619, 0.383], ["O", 0.8825, 0.552, 0.6032], ["O", 0.4507, 0.6464, 0.5363], ["O", 0.0953, 0.3049, 0.4866], ["O", 0.3038, 0.3447, 0.5605], ["Ga", 0.3454, 0.4915, 0.6968], ["O", 0.2056, 0.5355, 0.6829], ["Ga", 0.7088, 0.1154, 0.5855], ["O", 0.9699, 0.2123, 0.3076], ["Ga", 0.0755, 0.4611, 0.7416], ["Ga", 0.3373, 0.5945, 0.8097], ["Ga", 0.5454, 0.6711, 0.6101], ["Ga", 0.7462, 0.2201, 0.7483], ["Ga", 0.0575, 0.9495, 0.2847], ["O", 0.6808, 0.2971, 0.6958], ["O", 0.4315, 0.7525, 0.6211], ["Ga", 0.4718, 0.9402, 0.7834], ["Ga", 0.2948, 0.8519, 0.3131], ["O", 0.2125, 0.1297, 0.267], ["Ga", 0.8404, 0.6841, 0.6342], ["Ga", 0.9938, 0.5785, 0.5413], ["Ga", 0.8988, 0.3145, 0.3387], ["O", 0.1095, 0.948, 0.4493], ["O", 0.5523, 0.0396, 0.6325], ["O", 0.9062, 0.6761, 0.5083], ["Ga", 0.5396, 0.9961, 0.4927], ["O", 0.9308, 0.2704, 0.7256], ["O", 0.0435, 0.4352, 0.3838], ["O", 0.9458, 0.67, 0.8079], ["O", 0.5651, 0.3565, 0.8794], ["Ga", 0.5522, 0.809, 0.3591], ["O", 0.063, 0.2292, 0.6084], ["Ga", 0.5099, 0.1687, 0.6598], ["Ga", 0.9911, 0.9421, 0.7374], ["O", 0.4579, 0.4745, 0.4522], ["O", 0.1064, 0.6626, 0.4685], ["Ga", 0.2923, 0.0409, 0.4214], ["Ga", 0.1283, 0.7624, 0.7804], ["O", 0.7728, 0.0244, 0.6322], ["Ga", 0.2932, 0.7279, 0.6716], ["O", 0.3602, 0.8508, 0.5099], ["Ga", 0.5731, 0.0523, 0.2673], ["O", 0.992, 0.8511, 0.6227], ["O", 0.6707, 0.5622, 0.7983], ["O", 0.297, 0.2001, 0.4647], ["O", 0.6217, 0.4302, 0.5148], ["O", 0.0414, 0.0419, 0.3455], ["O", 0.8611, 0.4576, 0.3158], ["Ga", 0.2952, 0.7633, 0.4415], ["O", 0.8178, 0.8343, 0.7723], ["Ga", 0.0726, 0.4517, 0.4571], ["O", 0.9889, 0.0509, 0.6838], ["O", 0.3576, 0.1739, 0.3658], ["Ga", 0.4931, 0.4453, 0.8318], ["O", 0.286, 0.9171, 0.8043], ["O", 0.8116, 0.7632, 0.8986], ["O", 0.475, 0.3502, 0.2563], ["Ga", 0.6393, 0.2505, 0.8502], ["Ga", 0.2453, 0.5226, 0.359], ["Ga", 0.3992, 0.3496, 0.3951], ["O", 0.4598, 0.5899, 0.7537], ["O", 0.2746, 0.4277, 0.2758], ["O", 0.4079, 0.5299, 0.8625], ["O", 0.6301, 0.1732, 0.5282], ["Ga", 0.3971, 0.1698, 0.2901], ["O", 0.7006, 0.1962, 0.2241], ["O", 0.6924, 0.3421, 0.4169], ["Ga", 0.488, 0.5192, 0.2922], ["O", 0.4517, 0.499, 0.6409], ["O", 0.2589, 0.8643, 0.39], ["O", 0.7595, 0.6058, 0.7002], ["O", 0.4246, 0.8398, 0.7194], ["Ga", 0.823, 0.7293, 0.8301], ["O", 0.3761, 0.0002, 0.2605], ["O", 0.9084, 0.6515, 0.3851], ["O", 0.9716, 0.0127, 0.5327], ["Ga", 0.3358, 0.281, 0.6278], ["O", 0.6778, 0.9749, 0.5266], ["O", 0.5201, 0.13, 0.7983], ["H", 0.7475, 0.0357, 0.2197], ["H", 0.256, 0.4481, 0.2399], ["H", 0.7059, 0.2828, 0.2351], ["H", 0.4214, 0.3337, 0.2236], ["H", 0.771, 0.1907, 0.9098], ["H", 0.4893, 0.8127, 0.8648], ["H", 0.7861, 0.8334, 0.9056], ["H", 0.5841, 0.3862, 0.9165]]}, "definitions": "The barrier for holes is the channel's valence edge less the insulator's, and that for electrons is the insulator's conduction edge less the channel's. By our own rule, the glass's valence edge passes over one filled level for every 20 anions, which in oxides usually puts it 0.2 to 0.7 eV under the highest, and with nitrogen can put it further. Its conduction edge passes over up to as many empty levels that are spread over fewer than ten atoms.", "run_times": ["r²SCAN and HSE06 on the channel in our DFT code, 2 runs (3 to 12 atoms): 8 to 30 s each on 16 vCPUs (AMD EPYC, Intel Xeon).", "melt, quench and vibrations of the glass with PET-MAD, 6 runs (125 atoms): 2,142 to 2,286 s each on 4 vCPUs (AMD EPYC).", "r²SCAN relaxation of the glass in our DFT code, 6 runs (125 atoms): 135 to 645 s each on 16 vCPUs (AMD EPYC, Intel Xeon).", "levels of the glass in our DFT code, once with HSE06 and twice with dielectric-dependent PBE0, 6 runs (125 atoms): 434 to 827 s each on 16 vCPUs (AMD EPYC).", "melt and quench of the film with PET-MAD, 16 runs (147 atoms): 1,385 to 2,966 s each on 4 vCPUs (AMD EPYC, Intel Xeon).", "relaxation of the sheet on the film with PET-MAD and D3, 16 runs (183 atoms): 419 to 687 s each on 4 vCPUs (AMD EPYC).", "r²SCAN+rVV10 relaxation of the stack in our DFT code, 15 runs (183 atoms): 72 to 253 s each on 16 vCPUs (AMD EPYC, Intel Xeon).", "r²SCAN+rVV10 relaxation of the stack in our DFT code, with no result as it stopped with an error, 2 runs: 187 to 217 s each on 16 vCPUs (AMD EPYC)."]}